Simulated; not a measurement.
{"formula": "Dy4PdGa12", "space_group": "Im-3m", "property": "Bader charges", "method": {"name": "r²SCAN, with Bader's analysis of the density", "program": "our DFT code", "known_error": "In our tests on ten compounds of lanthanides with 4f in the core, our DFT code's charge on the lanthanide was 0.03 to 0.08 e higher than VASP's, and no other element's differed by more."}, "notes": ["Sites are numbered by element in the order of the structure's list, and are given only where an element's atoms differ by 0.05 e or more.", "A Bader charge is not an oxidation state: in a salt it's usually smaller, and in an alloy it also counts how the atoms share the space.", "Our own script averages the atoms' charges, and gives any maximum of the density on a bond between two like atoms of a non-metal or metalloid to those atoms.", "Electrons between the atoms, as in an electride, count as an atom's unless the density has a maximum there.", "The remaining notes are on the crystal's structure and ground state.", "Dy is calculated as trivalent, with its 4f electrons held in the core, so their moment and levels are left out. Its PAW file is pslibrary's, regenerated with an added f projector that was set by agreement with VASP."], "structure": {"cell": {"a": 8.553}, "sites": [["Dy", "8c", 0.25, 0.25, 0.25], ["Pd", "2a", 0, 0, 0], ["Ga", "12d", 0.25, 0, 0.5], ["Ga", "12e", 0.2974, 0, 0]], "relaxed_in": "r²SCAN", "starting_structure": "a calculated one from the Materials Project"}, "values": {"mean_charges_e": {"Dy": 1.43, "Pd": -0.85, "Ga": -0.41}, "charges_of_unlike_sites_e": {"Ga1": -0.45, "Ga2": -0.36}, "mean_basin_volumes_Å3": {"Dy": 16.7, "Pd": 20.6, "Ga": 18.8}}, "ground_state": {"method": "r²SCAN", "program": "our DFT code", "energy_above_hull_meV_per_atom": 0, "magnetic_order_without_4f_moments": "none"}, "run_times": {"this_property": ["Our DFT code, r²SCAN single point with Bader charges (17 atoms, 7×7×7 k-mesh): 53 s on 4 vCPUs (Intel Xeon)."]}}